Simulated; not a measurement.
{"formula": "Si3As4", "space_group": "P-43m", "property": "band gap", "method": {"name": "HSE06, without phonons or spin–orbit coupling, but for the values that name the coupling", "program": "dft", "known_error": "In our tests on 27 semiconductors to which it gave under 1 eV, HSE06 missed the measured gap by 0.2 eV on average."}, "notes": ["HSE06's band edges were sought on its k-mesh, at points where the ground state's bands lie at or near their edges, and where its own levels pointed to a narrower gap. So a place that symmetry doesn't fix is usually taken from those bands, and is only rough.", "Coordinates of k are in the reciprocal axes of the conventional cell."], "values": {"band_gap_eV": 0.93, "gap_type": "indirect", "valence_top_at": "near k = (0.18, 0.18, 0)", "conduction_bottom_at": "Γ", "least_direct_gap_eV": 1.02, "least_direct_gap_at": "Γ", "band_gap_with_spin_orbit_eV": 0.92}, "structure": {"cell": {"a": 5.328}, "sites": [["Si", "3c", 0, 0.5, 0.5], ["As", "4e", 0.224, 0.224, 0.224]], "relaxed_in": "r²SCAN", "starting_structure": "a calculated one from the Materials Project"}, "ground_state": {"method": "r²SCAN", "program": "dft", "energy_above_hull_meV_per_atom": 68, "band_gap_eV": 0.68, "magnetic_order": "none"}, "notes_on_the_results": {"notes": ["At their nearest, the two edges' k-points lie 0.29 Å⁻¹ apart.", "The gap with spin–orbit coupling is HSE06's, less the 0.01 eV that the coupling takes from the gap in r²SCAN on this structure."]}, "run_times": {"this_property": ["HSE06 single point with band energies (7 atoms, 5×5×5 k-mesh, bands at 3 k-points): 17 s on 16 vCPUs (AMD EPYC).", "r²SCAN+SOC single point with band energies (7 atoms, 5×5×5 k-mesh, with a search for the band edges over many further k-points): 15 s on 16 vCPUs (AMD EPYC).", "Together these used 8.5 vCPU-minutes.", "Of these, the runs added for a study of the band edges with spin–orbit coupling (methods run: r²SCAN+SOC) used 4.0 vCPU-minutes.", "A calculation may also rest on runs that weren't added for it."]}}